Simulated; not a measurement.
{"formula": "CaPtGa4", "space_group": "Cmcm", "property": "orbital make-up of the electronic states", "method": {"name": "r²SCAN, with Löwdin's projections of the states", "program": "our DFT code", "known_error": "In our tests on 61 crystals, our DFT code and VASP agreed within 0.05 eV on a centre and 1 point on a share nine times in ten, but another choice of orbitals often changes a share by 10 to 60% of itself, and typically moves a centre by 0.1 eV, or by 0.3 for an early metal's d and 0.7 for a metal's p."}, "notes": ["Our DFT code projects the states on free atoms' orbitals, made orthogonal by Löwdin's method, and our own script averages over energy, so counts and shares are approximate.", "A shell's centre is the mean energy of the middle 80% of its filled states, over all its element's atoms, and its marks are the means around their 10% and 90% points. Its count includes its share of the bonds, so a formally empty shell has one too.", "Energies are from the Fermi level, and states are counted down to −12 eV, or −17 for Ga 4s and Ga 4p. A shell may have gaps between its marks, so its centre is a mean and needn't be a level. Weight in a distant band can pull a mark far out, and the centre too.", "Densities of states are of both spins, and are converged to about 5%, except beside narrow peaks and in dips. Those at the Fermi level are averaged over about 0.1 eV, so beside a steep edge they take in its tail.", "The rest of the states lies in shells that aren't named, such as most elements' outer s, or in no orbital, as between the atoms. Most metals' empty p shells aren't projected on, so their neighbours' counts and shares take in part of that weight.", "The empty d shell of Ca is projected on for the shares, and not for the counts.", "The d shell of Ca is wide enough to take in part of the neighbours' states, so its weight at the Fermi level can be too high.", "These states are calculated without spin–orbit coupling, which would split Pt 5d."], "values": {"filled_shells": {"Pt 5d": {"electrons_per_atom": 9.0, "centre_eV": -4.05, "lower_mark_eV": -5.9, "upper_mark_eV": -2.3}, "Ga 4s": {"electrons_per_atom": 1.2, "centre_eV": -6.23, "lower_mark_eV": -9.7, "upper_mark_eV": -1.8}, "Ga 4p": {"electrons_per_atom": 2.2, "centre_eV": -3.44, "lower_mark_eV": -8.1, "upper_mark_eV": -0.6}}, "states_at_the_fermi_level_per_eV_per_atom": 0.28, "mean_states_per_eV_per_atom_in_ranges_from_the_fermi_level": {"−1.5 to 0 eV": 0.41, "−0.3 to 0 eV": 0.31, "0 to 0.3 eV": 0.26, "0 to 1.5 eV": 0.27}, "shares_at_the_fermi_level_percent": {"Ga 4p": 58, "Ca 3d": 14, "Ga 4s": 12, "Pt 5d": 11, "the rest": 5}, "states_at_the_fermi_level_per_eV_per_atom_of_its_element": {"Ca 3d": 0.24, "Pt 5d": 0.18, "Ga 4s": 0.051, "Ga 4p": 0.24}}, "structure": {"cell": {"a": 4.251, "b": 15.471, "c": 6.734}, "sites": [["Ca", "4c", 0, 0.3728, 0.25], ["Pt", "4c", 0, 0.72, 0.25], ["Ga", "4a", 0, 0, 0], ["Ga", "4c", 0, 0.5601, 0.25], ["Ga", "8f", 0, 0.1785, 0.0492]], "relaxed_in": "r²SCAN", "starting_structure": "a calculated one from the Alexandria database"}, "ground_state": {"method": "r²SCAN", "program": "our DFT code", "energy_above_hull_meV_per_atom": 35, "magnetic_order": "none"}, "notes_on_the_results": {"notes": ["Within 1.5 eV of the Fermi level the density of states, per eV and atom and averaged over about 0.1 eV, is highest (0.47) at −0.70 eV. Within 1.5 eV of the Fermi level it is lowest (0.22) at +0.70 eV."]}, "run_times": {"this_property": ["Our DFT code, r²SCAN single point with density of states, 2 runs (12 atoms, 486 k-points, 2,560-point k-mesh for the density of states): 52 to 99 s each on 16 vCPUs.", "Of these, the runs added for the analysis of the shells (methods run: r²SCAN) used 26 vCPU-minutes.", "Of these, the runs added for the analysis of the Fermi level (methods run: r²SCAN) used 14 vCPU-minutes.", "A calculation may also rest on runs that weren't added for it."]}}